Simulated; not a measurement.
{"formula": "Bi2Ir2O7", "space_group": "Fd-3m", "property": "vacancy", "of": {"defect": "Bi vacancy", "charge": 0}, "method": {"name": "r²SCAN supercell, relaxed in a fixed cell", "program": "dft", "known_error": "In 25 pure metals the vacancy's energy was 0.3 eV from the measured one on average and up to 1.1 eV off; no alloy or metallic compound was checked, and of magnetic compounds only two oxides, whose O vacancies were 0.3 and 0.9 eV too high."}, "notes": ["It is in a supercell of 88 atoms that repeats every 10.3 Å.", "In the compound the chemical potential of Bi is at most its element's, and wherever it is lower, the vacancy costs less by as much.", "The values leave out spin–orbit coupling."], "values": {"formation_energy_with_its_atom_put_in_its_element_eV": 1.74, "the_same_with_no_atom_moved_eV": 3.63, "element_as": "rhombohedral Bi (space group R-3m)", "change_of_net_moment_muB": 0.0}, "structure": {"origin_choice": 2, "cell": {"a": 10.333}, "sites": [["Bi", "16c", 0, 0, 0], ["Ir", "16d", 0.5, 0.5, 0.5], ["O", "8a", 0.125, 0.125, 0.125], ["O", "48f", 0.4191, 0.125, 0.125]], "relaxed_in": "r²SCAN", "starting_structure": "a calculated one from the Materials Project"}, "ground_state": {"method": "r²SCAN", "program": "dft", "energy_above_hull_meV_per_atom": 0, "magnetic_order": "none"}, "notes_on_the_results": {"notes": ["Relaxing moves the nearest atoms: 8 O by between 0.25 Å inwards and 0.20 Å outwards.", "A learned potential (PET-OMat) gave DFT its first guess, and found no other low minimum by pushing the atoms around this vacancy."]}, "run_times": {"this_property": ["The learned potential PET-OMat, relaxations of a supercell with a vacancy (87 atoms, 1 defect position): 43 s on 16 vCPUs (Intel Xeon).", "r²SCAN relaxation in a fixed cell, 2 runs (3×3×3 k-mesh, 5 steps): 41 s (88 atoms) and 42 s (87 atoms) on 16 vCPUs.", "r²SCAN single point, 5 runs: from 7 s (22 atoms, 8×8×8 k-mesh) to 81 s (87 atoms, 128 k-points) on 16 vCPUs (AMD EPYC), summing to 3.7 min.", "r²SCAN single point (22 atoms, 108 k-points): 8 s on 4 vCPUs (AMD EPYC).", "Together these used 93 vCPU-minutes.", "Its runs, timed or not, include those on the perfect crystal, but not any shared ones behind its element's energy."]}}